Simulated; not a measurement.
{"formula": "La6BiAs3Te2", "space_group": "C2/m", "property": "relaxed structure and formation energy", "method": {"name": "r²SCAN+rVV10", "program": "dft"}, "notes": ["A learned potential took the relaxation's first steps, and DFT finished it. No distortion of lower symmetry was looked for, except any that an order of spins or orbitals brings, so the crystal may be unstable against one.", "The values with spin–orbit coupling rest on a further run, with no atom moved. All the others leave it out.", "The hull is built from a list of measured and predicted phases of these elements, in the same method. Most of those were relaxed by a learned potential and then loosely by DFT, which in a few left the potential's cell as it was.", "Without spin–orbit coupling, which lowers free atoms of Tl, Pb, Bi and Po, the cohesive energy is too high.", "The states at the Fermi level are averaged over about 0.1 eV.", "A label such as La1 counts that element's sites, in the structure's order.", "The formation energy is relative to double hcp La, rhombohedral Bi, grey As and trigonal Te.", "Our list of phases has no other structure of this formula, so none was compared."], "values": {"formation_energy_eV_per_atom": -1.795, "energy_above_hull_meV_per_atom": 7, "cohesive_energy_eV_per_atom": 5.3, "band_gap_eV": 0.0, "states_at_fermi_level_per_eV_per_atom": 0.39, "unenhanced_sommerfeld_coefficient_mJ_per_K2_per_mol_of_atoms": 0.92, "density_g_per_cm3": 6.61, "volume_Å3_per_atom": 31.87, "magnetic_order": "none", "formation_energy_with_spin_orbit_eV_per_atom": -1.793, "band_gap_with_spin_orbit_eV": 0.0, "states_at_fermi_level_with_spin_orbit_per_eV_per_atom": 0.39, "dimensions_of_bonding": 3, "is_polar": false, "nearest_neighbours_Å": {"La–As": 3.06, "La–Bi": 3.26, "La–Te": 3.27}, "neighbours": {"La1": "3 As at 3.06 Å and 3 Te (1 at 3.27 and 2 at 3.28 Å) [LaAs₃Te₃ octahedron, angles 85 to 94°]", "La2": "3 As (1 at 3.07 and 2 at 3.08 Å), 1 Bi at 3.26 Å and 2 Te at 3.29 Å", "La3": "3 As at 3.09 Å, 2 Bi at 3.26 Å and 1 Te at 3.29 Å [LaAs₃Te, with angles of 90, 92 and 176°]", "Bi": "6 La at 3.26 Å [octahedron, angles 86 to 94°]", "As1 and As2": "6 La at 3.06 to 3.09 Å", "Te": "6 La (1 at 3.27, 2 at 3.28 and 3 at 3.29 Å)"}, "lowest_mixture_of_other_formulas": [{"formula": "La3As2Te", "space_group": "P-3m1", "share_of_atoms": 0.6, "formation_energy_eV_per_atom": -1.896, "structure_is_from": "OQMD"}, {"formula": "La2AsTe", "space_group": "R-3m", "share_of_atoms": 0.2, "formation_energy_eV_per_atom": -1.906, "structure_is_from": "Alexandria"}, {"formula": "La6Bi5Te", "space_group": "C2/m", "share_of_atoms": 0.2, "formation_energy_eV_per_atom": -1.417, "structure_is_from": "Alexandria"}], "energy_above_that_mixture_meV_per_atom": 7}, "structure": {"cell": {"a": 19.631, "b": 4.457, "c": 9.025, "beta": 104.35}, "sites": [["La", "4i", 0.1607, 0, 0.5974], ["La", "4i", 0.1712, 0, 0.0694], ["La", "4i", 0.4951, 0, 0.2608], ["Bi", "2a", 0, 0, 0], ["As", "2c", 0, 0, 0.5], ["As", "4i", 0.3328, 0, 0.1676], ["Te", "4i", 0.3323, 0, 0.6649]], "relaxed_in": "r²SCAN+rVV10", "before_relaxation": {"source": "a calculated one from the Alexandria database", "space_group": "C2/m", "cell": {"a": 19.699, "b": 4.469, "c": 9.054, "beta": 104.4}, "sites": [["La", "4i", 0.1608, 0, 0.5972], ["La", "4i", 0.1716, 0, 0.0694], ["La", "4i", 0.4951, 0, 0.2617], ["Bi", "2a", 0, 0, 0], ["As", "2c", 0, 0, 0.5], ["As", "4i", 0.3328, 0, 0.1677], ["Te", "4i", 0.3325, 0, 0.6653]]}}, "notes_on_the_results": {"notes": ["Through its 3 As and 3 Te, La1 shares edges with 12 La, and corners with 6 La (La–As/Te–La 179 to 180°). Through its 3 As and 2 Te, La2 shares edges with 8 La, and corners with 9 La (La–As/Te–La 92 to 179°). Through its 3 As and 1 Te, La3 shares edges with 5 La, and corners with 10 La (La–As/Te–La 92 to 180°). That count leaves out Bi.", "No lower state came from starting with parallel spins."], "on_the_method": {"known_error": "On compounds with a large volume per atom in our tests, it missed measured formation enthalpies by 0.06 eV per atom and volumes by 1.7% on average. Its competing phases and elements may have used any of our builds. Put on one zero, their energies agreed within 0.13 meV per atom in nine of ten, but about one magnetic run in fifty ended in another state."}}, "run_times": {"relaxation_and_ground_state": ["The learned potential PET-MAD, first guess at the structure, which DFT may not use (12 atoms): 10 s on 4 vCPUs (Intel Xeon).", "r²SCAN+rVV10 single point (12 atoms, 24 k-points, spin-polarised): 27 s on 4 vCPUs (AMD EPYC).", "r²SCAN+rVV10 single point, 4 runs (12 atoms): from 10 s (96 k-points, light settings) to 20 s (270 k-points) on 16 vCPUs (AMD EPYC), summing to 61 s.", "r²SCAN+rVV10 relaxation (12 atoms, 108 k-points, 5 steps): 19 s on 16 vCPUs (AMD EPYC).", "r²SCAN+rVV10 single point with band energies (12 atoms, 135 k-points, bands at 196 k-points): 25 s on 16 vCPUs (AMD EPYC).", "r²SCAN+rVV10 single point with density of states (12 atoms, 80 k-points, 640-point k-mesh for the density of states): 28 s on 16 vCPUs (AMD EPYC).", "r²SCAN+rVV10+SOC single point with density of states (12 atoms, 80 k-points, 640-point k-mesh for the density of states): 1.8 min on 16 vCPUs (AMD EPYC).", "Together these used 66 vCPU-minutes."]}}